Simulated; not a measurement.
{"title": "Co-reactant's ligand exchange, on α-cristobalite SiO₂(101) with 4.9 single silanols per nm²: first Cu(dmap)₂ binds at O–H and loses dmap as Hdmap; and in this step N₂H₄ replaces the grafted group's dmap with NHNH₂, releasing Hdmap", "sort": "co-reactant's ligand exchange", "process": "Steps of this sort occur in a co-reactant's half-cycle of atomic layer deposition. These molecules and this surface are one of many combinations that were calculated for comparison, and need not be a working process.", "equation": "O–Cu(dmap)* + N₂H₄ → O–Cu(NHNH₂)* + Hdmap", "notation": "A star marks what is bound to the surface. The atoms before a grafted atom count the surface's hydrogens that its ligands have taken, and it may be bonded to more. dmap is 1-dimethylamino-2-propoxo.", "surface": "α-cristobalite SiO₂(101) with 4.9 single silanols per nm², carrying the product of O–H* + Cu(dmap)₂ → O–Cu(dmap)* + Hdmap. Its Cu atom is bonded to one O and one OH of the face's own", "molecules": ["Cu(dmap)₂, bis(1-dimethylamino-2-propoxo)copper", "N₂H₄, hydrazine", "Hdmap, 1-dimethylamino-2-propanol"], "series": [{"series": "on α-cristobalite SiO₂(101) with 4.9 single silanols per nm²: first CuL₂ binds at O–H and loses L as HL; and in this step N₂H₄ replaces the grafted group's L with NHNH₂, releasing HL", "what_changes": "the ligand L", "here": "dmap"}, {"series": "on α-cristobalite SiO₂(101) with 4.9 single silanols per nm²: first Cu(dmap)₂ binds at O–H and loses dmap as Hdmap; and in this step HY replaces the grafted group's dmap with Y, releasing Hdmap", "what_changes": "the molecule HY", "here": "N₂H₄"}], "method": {"slab": "The slab was cut from the bulk crystal, with two sheets of tetrahedra. Its lowest layers are held at the bulk's places, and their cut bonds are capped with H. Its top was annealed with the learned potential PET-MAD-S 1.6, and r²SCAN+rVV10 then chose among several forms. The cell has r²SCAN+rVV10's own lattice constants. For this record DFT relaxed all but the 40 held atoms of the slab's 131 (CuSi₃₂C₅H₂₇NO₆₅), in a periodic cell of 12.86 by 12.86 Å at 99° (1.63 nm²) that is 25 Å high.", "dft": "Plane-wave PAW DFT in our DFT code, with a cutoff of 540 eV (around which the plane waves fade out), the Γ point alone, Gaussian smearing of 0.01 eV and a dipole correction. Each gas is one molecule in a box, at the same cutoff. Structures were converged on r²SCAN+rVV10's own forces, to 0.03 eV/Å unless a doubt says otherwise, by our optimiser, in which a learned potential only chooses the next point. Each energy is then a single point with a search for lower electronic states, magnetic ones included. The values in HSE06-D3(BJ), rev-vdW-DF2, RPBE and ωB97M-V are such single points on r²SCAN+rVV10's structures, and not those methods' own minima or saddles. RPBE has no dispersion term, so can put a state that dispersion binds, as it does a large adsorbed molecule, far too high.", "search": "Paths were searched with the potential PET-MAD (PET-MAD-S 1.6, learned from r²SCAN without spin), with D3(BJ) added. From 3 choices of reacting atoms it relaxed 279 poses with the bonds half made, tried to climb from 37 of them to saddles, and drove the bonds from 20 other starts, and found 49 paths, repeats included. The choices were of these sorts: at the grafted Cu, with the molecule's hydrogen going straight to the dmap; at the grafted Cu, with the molecule's proton passed on by an OH bonded to one Si; at the grafted Cu, with the molecule's proton passed on by an OH bonded to one Cu and one Si. A second learned potential made 158 further searches for saddles and relaxed 200 poses of the adsorbed gas. 7 of the lowest paths were then tried in DFT. The record gives one that runs downhill from the gas if there is one, and otherwise the lowest, preferring those without side reactions. Each saddle has a negative curvature in DFT, and was followed down on both sides. A lower path, or another reaction altogether, may exist. Any barrier between the gas and the path's start wasn't searched for in DFT.", "zero_point_terms": "They are harmonic, from the vibrations of 12 atoms at and around the reacting bonds, with all the others held. Each is for r²SCAN+rVV10's own states, and needn't suit a method whose value is between others. None is given for a value whose free molecule isn't wholly among those atoms.", "warnings": "The optimiser's points go through the program's interface for dynamics, which can warn of a trajectory's energy whenever the search jumps to an unrelated structure. A real change of electronic state at a given structure shows against its single point, and is then listed as a doubt."}, "known_errors": ["This sort of step missed our check against measurements. Against 4 measured apparent activation energies, of silanes with silica's OH and of water with Al–CH₃, with zero-point terms added, r²SCAN+rVV10 was off by 0.27 eV on average (31% of their mean size), and too low in 2. On the same structures the error was 0.26 eV (30%) in HSE06-D3(BJ), 0.28 eV (33%) in rev-vdW-DF2, 0.48 eV (56%) in RPBE. Of 5 differences over 0.3 eV between those cases, r²SCAN+rVV10 had the right sign in 3, and was off by 0.45 eV (55%) on average. One reference was measured in supercritical CO₂, and one is our slope through two measured rates. No barrier of a metal precursor, or on a nitride, was checked. As a rough test of energies, one molecule's ligand exchanges in r²SCAN+rVV10 released this share of a whole cycle's measured heat, which includes the film's condensation: 72% for Al₂O₃.", "In 97 random steps of this kind, searched with one potential, a second search with twice the tries found a path more than 0.1 eV lower, or one with no barrier, in 16, where barriers averaged 0.9 eV. Three slower ones hadn't ended, and neither search can find a mechanism that wasn't among its routes.", "On our structures, mostly of non-metals, VASP's single points repeated 133 of r²SCAN+rVV10's barriers to 0.008 eV on average (1% of their mean size), and 159 reaction energies to 0.012 eV (1%). A finer k-mesh moved such values by under 0.01 eV on average (under 1%), and by 0.17 eV at most.", "Energies are electronic ones, extrapolated to no smearing, with no zero-point, thermal or entropy terms and no spin–orbit coupling. They hold for this slab and coverage, and the slab's size wasn't varied for this case."], "doubts": ["Some of these results are doubtful; see the notes after them."], "reacting_bonds": {"site_and_mechanism": "at the grafted Cu, with the molecule's hydrogen going straight to the dmap", "bonds_to_form": ["H134–O113", "Cu112–N132"], "bonds_to_break": ["N132–H134"], "bonds_free_to_break_or_stay": ["Cu112–O113", "Cu112–N117"]}, "outcome": "One saddle was found on the path. The path's largest rise is from the adsorbed complex to the products apart.", "values": [{"quantity": "barrier", "definition": "The energy of the saddle less that of the adsorbed complex. The path itself starts 0.17 eV above the latter, and no barrier between those two was calculated.", "eV": {"r²SCAN+rVV10": 0.94, "HSE06-D3(BJ)": 1.09, "rev-vdW-DF2": 0.68, "RPBE": 0.64, "ωB97M-V": 1.36}, "agreement": "The slab's 4 methods with dispersion span 0.68 eV, or 72% of r²SCAN+rVV10's value.", "zero_point_term_to_add_eV": {"r²SCAN+rVV10": -0.15}}, {"quantity": "saddle's energy from the gas", "definition": "The energy of the saddle less that of the reactants apart. It's negative where the saddle lies below the gas's level.", "eV": {"r²SCAN+rVV10": -0.01, "HSE06-D3(BJ)": 0.18, "rev-vdW-DF2": -0.21, "RPBE": 0.26, "ωB97M-V": 0.44}, "agreement": "The slab's 4 methods with dispersion disagree on the sign, and span 0.65 eV."}, {"quantity": "reverse barrier", "definition": "The energy of the saddle less that of the path's end.", "eV": {"r²SCAN+rVV10": 0.24, "HSE06-D3(BJ)": 0.26, "rev-vdW-DF2": 0.28, "RPBE": 0.38, "ωB97M-V": 0.35}, "agreement": "The slab's 4 methods with dispersion span 0.11 eV, or 46% of r²SCAN+rVV10's value.", "zero_point_term_to_add_eV": {"r²SCAN+rVV10": -0.09}}, {"quantity": "largest rise", "definition": "Each method's own largest rise from one state to a later one, between the reactants and the products, among the states that it calculated. In r²SCAN+rVV10 it's from the adsorbed complex to the products apart.", "eV": {"r²SCAN+rVV10": 1.93, "HSE06-D3(BJ)": 1.93, "rev-vdW-DF2": 1.48, "RPBE": 0.64, "ωB97M-V": 2.08}, "agreement": "The slab's 4 methods with dispersion span 0.60 eV, or 31% of r²SCAN+rVV10's value."}, {"quantity": "adsorption energy", "definition": "The energy of the adsorbed complex less that of the reactants apart. It's negative where the gas binds, before it reacts. Only places near the reacting sites were searched.", "eV": {"r²SCAN+rVV10": -0.95, "HSE06-D3(BJ)": -0.91, "rev-vdW-DF2": -0.89, "RPBE": -0.38, "ωB97M-V": -0.92}, "agreement": "The slab's 4 methods with dispersion agree on the sign, and span 0.06 eV, or 6% of r²SCAN+rVV10's value. RPBE, without dispersion, has the same sign as r²SCAN+rVV10."}, {"quantity": "reaction energy", "definition": "The energy of the products apart less that of the reactants apart. It's negative where the step releases energy. The surface after was relaxed from this path's end, and may not be in its lowest form.", "eV": {"r²SCAN+rVV10": 0.99, "HSE06-D3(BJ)": 1.02, "rev-vdW-DF2": 0.59, "RPBE": -0.18, "ωB97M-V": 1.16}, "agreement": "The slab's 4 methods with dispersion agree on the sign, and span 0.57 eV, or 58% of r²SCAN+rVV10's value. RPBE, without dispersion, has the opposite sign to r²SCAN+rVV10."}, {"quantity": "reaction energy to the lowest product found", "definition": "The same equation's energy, to the lowest product of a separate search over sites and conformers, which a learned potential proposed and DFT relaxed. No path to that product was calculated. This case's series take this value. Its route or site, before it relaxed: at the grafted Cu, with the molecule's proton passed on by an OH bonded to one Cu and one Si. In it O106 is bonded to H134 and Si82; Cu112 is bonded to N132 and O98; N132 is bonded to H135, N133 and Cu112; H134 is bonded to O106.", "eV": {"r²SCAN+rVV10": 0.74, "HSE06-D3(BJ)": 0.72, "rev-vdW-DF2": 0.34, "RPBE": -0.31, "ωB97M-V": 0.8}, "agreement": "The slab's 4 methods with dispersion agree on the sign, and span 0.46 eV, or 62% of r²SCAN+rVV10's value. RPBE, without dispersion, has the opposite sign to r²SCAN+rVV10."}, {"quantity": "reaction energy before anything leaves", "definition": "The energy of the path's end less that of the reactants apart.", "eV": {"r²SCAN+rVV10": -0.24, "HSE06-D3(BJ)": -0.08, "rev-vdW-DF2": -0.49, "RPBE": -0.12, "ωB97M-V": 0.09}, "agreement": "The slab's 4 methods with dispersion disagree on the sign, and span 0.58 eV, or 242% of r²SCAN+rVV10's value. RPBE, without dispersion, has the same sign as r²SCAN+rVV10."}, {"quantity": "desorption energy of what leaves", "definition": "The energy of the products apart less that of the path's end. It includes the surface's relaxation afterwards, and no barrier to it was searched for.", "eV": {"r²SCAN+rVV10": 1.23, "HSE06-D3(BJ)": 1.1, "rev-vdW-DF2": 1.07, "RPBE": -0.06, "ωB97M-V": 1.07}, "agreement": "The slab's 4 methods with dispersion agree on the sign, and span 0.16 eV, or 13% of r²SCAN+rVV10's value. RPBE, without dispersion, has the opposite sign to r²SCAN+rVV10."}], "rate_constants": {"about": "log₁₀ of rates in s⁻¹ over one saddle at one site, by harmonic transition-state theory. Each takes its method's energies, and r²SCAN+rVV10's quantum vibrations of the atoms that the zero-point terms cover, with those under 50 cm⁻¹ raised to that. The spread is that of the methods with dispersion. It isn't the whole error, since tunnelling, other paths, anharmonic motion and the other atoms' entropy are left out. None is given where a barrier is too low for the theory, or from a molecule that the method binds by under 3kT. They haven't been checked against measurements, and aren't rates of growth or etching.", "tables": [{"of": "From the adsorbed complex over the saddle. The molecule can desorb instead, so this doesn't rank gases by how readily they react. The products lie above this saddle, so the whole step can be far slower.", "rates": [{"celsius": 100, "log10_per_second": {"r²SCAN+rVV10": 2.3, "HSE06-D3(BJ)": 0.2, "rev-vdW-DF2": 5.7, "RPBE": 6.3, "ωB97M-V": -3.4}, "spread_in_decades": 9.1}, {"celsius": 200, "log10_per_second": {"r²SCAN+rVV10": 4.6, "HSE06-D3(BJ)": 3.0, "rev-vdW-DF2": 7.3, "RPBE": 7.7, "ωB97M-V": 0.1}, "spread_in_decades": 7.2}, {"celsius": 300, "log10_per_second": {"r²SCAN+rVV10": 6.1, "HSE06-D3(BJ)": 4.8, "rev-vdW-DF2": 8.4, "RPBE": 8.7, "ωB97M-V": 2.4}, "spread_in_decades": 6.0}, {"celsius": 400, "log10_per_second": {"r²SCAN+rVV10": 7.2, "HSE06-D3(BJ)": 6.0, "rev-vdW-DF2": 9.1, "RPBE": 9.4, "ωB97M-V": 4.1}, "spread_in_decades": 5.0}]}, {"of": "Backwards from the path's end over the saddle. The molecule can desorb instead, so this doesn't rank gases by how readily they react.", "rates": [{"celsius": 100, "log10_per_second": {"r²SCAN+rVV10": 10.6, "HSE06-D3(BJ)": 10.3, "rev-vdW-DF2": 10.0, "RPBE": null, "ωB97M-V": 9.1}, "spread_in_decades": 1.5}, {"celsius": 200, "log10_per_second": {"r²SCAN+rVV10": 11.1, "HSE06-D3(BJ)": 10.8, "rev-vdW-DF2": 10.6, "RPBE": null, "ωB97M-V": 9.9}, "spread_in_decades": 1.2}, {"celsius": 300, "log10_per_second": {"r²SCAN+rVV10": 11.4, "HSE06-D3(BJ)": 11.1, "rev-vdW-DF2": 11.0, "RPBE": null, "ωB97M-V": 10.4}, "spread_in_decades": 1.0}, {"celsius": 400, "log10_per_second": {"r²SCAN+rVV10": 11.6, "HSE06-D3(BJ)": 11.4, "rev-vdW-DF2": 11.3, "RPBE": null, "ωB97M-V": 10.7}, "spread_in_decades": 0.9}]}]}, "notes": ["The path was built on another form of the surface, to which the potential relaxed it. In DFT that lies 0.05 eV below the prepared one, whose place it takes as the reference.", "The first path began above the adsorbed complex, and had its top at +0.17 eV from the reactants apart in r²SCAN+rVV10. So the potential also drove the step's bonds from that complex, and DFT tried the lowest of those paths. This record gives the second path. The first's last energy is +1.01 eV."], "states": {"about": "All of these are r²SCAN+rVV10's, unless a key names another method. An atom's number is its place in the cell, and a bonded neighbour is any atom within about 1.3 times the sum of the covalent radii, which at a saddle can be a mere contact. Energies count from the surface before the step, with any arriving gas far away. An imaginary wavenumber is from DFT's curvature along a direction that the optimiser's model gave, so its size is a lower limit. Stiff vibrations are the harmonic ones above 1300 cm⁻¹, of the atoms around the reacting bonds alone. Atoms' moments are Hirshfeld's. A slab's gap and edges are those of the whole thin slab at its k-points, surface states and underside included, so they aren't the material's own. Where a molecule has no bound empty level, its LUMO is a state of its box. The dipole is the whole cell's, and is positive where its positive end is on top.", "in_order": [{"state": "the surface before the step", "is": "a minimum", "lengths_Å": {"Cu112–O113": 1.87, "Cu112–N117": 2.04}, "bonded_neighbours_Å": {"Cu112": "O98 1.85, O113 1.87, O106 2.23, N117 2.04", "O113": "C114 1.42, Cu112 1.87", "N117": "C119 1.47, C118 1.47, C116 1.48, Cu112 2.04"}, "bader_charges_e": {"Cu112": 1.14, "O113": -1.16, "N117": -1.03}, "moments_muB": {"cell": 1.0, "Cu112": 0.63, "N117": 0.14}, "gap_eV": {"r²SCAN+rVV10": 1.87, "HSE06-D3(BJ)": 3.94}, "band_edges_from_the_vacuum_eV": {"r²SCAN+rVV10": {"highest_filled": -5.64, "lowest_empty": -3.77}, "HSE06-D3(BJ)": {"highest_filled": -6.75, "lowest_empty": -2.81}}, "dipole_e_Å": 0.78}, {"state": "the arriving gas", "is": "a molecule of N₂H₄", "lengths_Å": {"N132–H134": 1.02}, "stiff_vibrations_per_cm": [1328, 1676, 3446, 3549], "bonded_neighbours_Å": {"N132": "H135 1.01, H134 1.02, N133 1.43", "H134": "N132 1.02"}, "bader_charges_e": {"N132": -0.69, "H134": 0.33}, "homo_lumo_gap_eV": {"r²SCAN+rVV10": 5.77, "HSE06-D3(BJ)": 6.32}}, {"state": "the adsorbed complex", "is": "a minimum off the path, the lowest that was found with the gas whole, which may lie at another site", "energy_eV": -0.95, "lengths_Å": {"N132–H134": 1.02, "N132–Cu112": 2.04, "H134–O106": 1.96}, "stiff_vibrations_per_cm": [1325, 1625, 3392, 3524], "bonded_neighbours_Å": {"O106": "H109 0.97, Si82 1.63", "Cu112": "O98 1.88, O113 1.89, N132 2.04, N117 2.05", "N132": "H135 1.01, H134 1.02, N133 1.44, Cu112 2.04", "H134": "N132 1.02"}, "bader_charges_e": {"O106": -1.45, "Cu112": 1.11, "N132": -0.75, "H134": 0.44, "sum over the atoms from the gas": 0.14}, "moments_muB": {"cell": 1.0, "Cu112": 0.64}, "gap_eV": {"r²SCAN+rVV10": 1.82, "HSE06-D3(BJ)": 3.93}, "dipole_e_Å": 0.69, "other_bonds_since_the_reactants": "O106–Cu112 parted"}, {"state": "the path's start", "is": "a minimum", "energy_eV": -0.78, "lengths_Å": {"H134–O113": 2.68, "Cu112–N132": 2.04, "N132–H134": 1.02, "Cu112–O113": 1.88, "Cu112–N117": 2.08}, "other_bonds_since_the_reactants": "O106–Cu112 parted"}, {"state": "the saddle", "is": "a saddle", "energy_eV": -0.01, "lengths_Å": {"H134–O113": 1.35, "Cu112–N132": 1.99, "N132–H134": 1.18, "Cu112–O113": 2.66, "Cu112–N117": 1.96}, "angles_deg": {"N132–H134–O113": 159, "Cu112–O113–H134": 55, "H134–N132–Cu112": 83, "O113–Cu112–N132": 63, "N117–Cu112–N132": 101}, "imaginary_wavenumber_per_cm": 465, "stiff_vibrations_per_cm": [1364, 1643, 1738, 3487], "bonded_neighbours_Å": {"Cu112": "O98 1.83, N117 1.96, N132 1.99", "O113": "C114 1.40", "N117": "C118 1.47, C119 1.49, C116 1.49, Cu112 1.96", "N132": "H135 1.01, H134 1.18, N133 1.40, Cu112 1.99", "H134": "N132 1.18"}, "bader_charges_e": {"Cu112": 0.94, "O113": -1.22, "N117": -1.04, "N132": -0.74, "H134": 0.56}, "moments_muB": {"cell": 1.0, "Cu112": 0.47, "N132": 0.21, "N133": 0.16}, "gap_eV": {"r²SCAN+rVV10": 1.31, "HSE06-D3(BJ)": 2.67}, "dipole_e_Å": 0.98, "other_bonds_since_the_reactants": "O106–Cu112 parted"}, {"state": "the path's end", "is": "a minimum", "energy_eV": -0.24, "lengths_Å": {"H134–O113": 1.0, "Cu112–N132": 1.99, "N132–H134": 1.75, "Cu112–O113": 2.88, "Cu112–N117": 1.97}, "stiff_vibrations_per_cm": [1459, 1513, 3000, 3445], "bonded_neighbours_Å": {"Cu112": "O98 1.84, N117 1.97, N132 1.99", "O113": "H134 1.00, C114 1.43", "N117": "C118 1.47, C116 1.49, C119 1.49, Cu112 1.97", "N132": "H135 1.02, N133 1.38, Cu112 1.99", "H134": "O113 1.00"}, "bader_charges_e": {"Cu112": 0.81, "O113": -1.21, "N117": -1.03, "N132": -0.66, "H134": 0.62}, "moments_muB": {"cell": 1.0, "Cu112": 0.33, "N132": 0.33, "N133": 0.22}, "gap_eV": {"r²SCAN+rVV10": 1.35, "HSE06-D3(BJ)": 2.7}, "dipole_e_Å": 0.89, "other_bonds_since_the_reactants": "O106–Cu112 parted"}, {"state": "the surface after the step", "is": "a minimum", "lengths_Å": {"Cu112–N132": 1.79}, "stiff_vibrations_per_cm": [1340, 1494, 3511], "bonded_neighbours_Å": {"Cu112": "O98 1.76, N132 1.79", "N132": "H135 1.01, N133 1.35, Cu112 1.79"}, "bader_charges_e": {"Cu112": 0.72, "N132": -0.6}, "moments_muB": {"cell": 1.0, "N132": 0.44, "N133": 0.29, "Cu112": 0.17}, "gap_eV": {"r²SCAN+rVV10": 1.69, "HSE06-D3(BJ)": 3.05}, "band_edges_from_the_vacuum_eV": {"r²SCAN+rVV10": {"highest_filled": -5.09, "lowest_empty": -3.39}, "HSE06-D3(BJ)": {"highest_filled": -6.05, "lowest_empty": -3.0}}, "dipole_e_Å": 0.7, "other_bonds_since_the_reactants": "O106–Cu112 parted"}, {"state": "the leaving gas", "is": "a molecule of C₅H₁₃NO", "lengths_Å": {"H134–O113": 0.97}, "stiff_vibrations_per_cm": [1387, 3645], "bonded_neighbours_Å": {"O113": "H134 0.97, C114 1.42", "N117": "C118 1.45, C119 1.45, C116 1.46", "H134": "O113 0.97"}, "bader_charges_e": {"O113": -1.14, "N117": -1.05, "H134": 0.57}, "homo_lumo_gap_eV": {"r²SCAN+rVV10": 5.38, "HSE06-D3(BJ)": 5.8}}]}, "structures": {"about": "Positions in Å of the reacting groups and the atoms that hold them, with the vacuum along +z. The slab is periodic in its plane, so two bonded atoms may be printed a cell apart. The minima and saddles are r²SCAN+rVV10's.", "the path's start": "O98 1.66 11.15 13.96; Cu112 0.38 11.81 15.19; O113 -1.18 12.75 15.67; C114 -2.08 12.00 16.45; C115 -3.50 12.50 16.28; C116 -1.98 10.53 16.06; N117 -0.57 10.11 15.93; C118 0.05 9.93 17.25; C119 -0.46 8.86 15.17; H120 -1.80 12.11 17.52; H121 -3.57 13.56 16.53; H122 -3.83 12.37 15.24; H123 -4.19 11.95 16.92; H124 -2.44 10.40 15.08; H125 -2.51 9.88 16.77; H126 -0.44 9.13 17.80; H127 -0.02 10.85 17.83; H128 1.11 9.68 17.11; H129 -0.94 8.97 14.20; H130 0.59 8.62 15.02; H131 -0.94 8.03 15.71; N132 1.55 13.16 16.17; N133 2.98 13.30 16.01; H134 1.16 14.05 15.87; H135 1.38 13.10 17.17; H136 3.36 12.36 15.89; H137 3.10 13.73 15.09", "the saddle": "O98 1.71 11.20 13.85; Cu112 0.52 11.03 15.24; O113 -1.20 13.01 15.68; C114 -2.11 12.32 16.49; C115 -3.51 12.92 16.39; C116 -2.19 10.85 16.09; N117 -0.90 10.11 16.21; C118 -0.59 9.84 17.62; C119 -1.02 8.81 15.50; H120 -1.79 12.40 17.55; H121 -3.47 13.99 16.62; H122 -3.91 12.81 15.38; H123 -4.20 12.44 17.09; H124 -2.50 10.79 15.05; H125 -2.95 10.32 16.69; H126 -1.36 9.19 18.06; H127 -0.57 10.77 18.19; H128 0.38 9.34 17.70; H129 -1.21 8.99 14.44; H130 -0.09 8.25 15.61; H131 -1.85 8.23 15.90; N132 1.05 12.43 16.55; N133 2.18 13.23 16.33; H134 0.02 12.91 16.25; H135 1.08 12.08 17.50; H136 3.02 12.67 16.23; H137 2.02 13.78 15.49", "the path's end": "O98 1.72 11.23 13.84; Cu112 0.59 10.95 15.28; O113 -1.42 12.92 15.89; C114 -2.30 12.03 16.57; C115 -3.72 12.51 16.35; C116 -2.17 10.60 16.05; N117 -0.84 9.96 16.20; C118 -0.54 9.72 17.63; C119 -0.89 8.64 15.51; H120 -2.07 12.07 17.65; H121 -3.82 13.54 16.68; H122 -3.97 12.46 15.29; H123 -4.43 11.89 16.90; H124 -2.40 10.61 14.99; H125 -2.92 9.97 16.55; H126 -1.32 9.10 18.08; H127 -0.49 10.67 18.16; H128 0.42 9.21 17.71; H129 -1.10 8.80 14.45; H130 0.07 8.14 15.61; H131 -1.68 8.02 15.93; N132 1.13 12.30 16.66; N133 2.20 13.11 16.36; H134 -0.49 12.82 16.25; H135 1.38 11.79 17.50; H136 3.10 12.65 16.33; H137 2.02 13.65 15.52"}, "notes_on_the_results": {"doubts": ["Another proposed path, which might be lower, came to nothing in DFT. The path has a hump, at which no saddle was found."]}, "run_times": ["search for the lowest product with the learned potential PET-MAD and D3(BJ), 2 runs (137 to 151 atoms): 746 to 1,385 s each on 16 vCPUs (AMD EPYC).", "first guesses at the step's saddles with the learned potential PET-MAD and D3(BJ), 2 runs (137 to 151 atoms): 651 to 690 s each on 16 vCPUs (AMD EPYC).", "relaxations with a learned potential, and not DFT, 3 runs (117 to 137 atoms): 29 to 50 s each on one shared H100.", "checks of the proposed structures with the learned potential PET-MAD and D3(BJ), 3 runs (137 to 151 atoms): 125 to 701 s each on 8 vCPUs (AMD EPYC, Intel Xeon).", "r²SCAN+rVV10 relaxation in our DFT code, with the learned potential PET-MAD choosing the steps, 18 runs (112 to 137 atoms): 32 to 531 s each on 16 vCPUs (AMD EPYC, AMD EPYC 9755, Intel Xeon).", "r²SCAN+rVV10 single point in our DFT code, with a search for lower electronic states, 24 runs (112 to 137 atoms): 43 to 493 s each on 16 vCPUs (AMD EPYC, AMD EPYC 9755, Intel Xeon, Intel Xeon 6975P-C).", "r²SCAN+rVV10 relaxation of a molecule in our DFT code, with the learned potential PET-MAD choosing the steps (39 atoms): 295 s on 16 vCPUs (Intel Xeon).", "r²SCAN+rVV10 single point of a molecule in our DFT code, with a search for lower electronic states (39 atoms): 140 s on 16 vCPUs (Intel Xeon).", "search for the step's paths with the learned potential PET-MAD and D3(BJ) (137 atoms): 9,555 s on 16 vCPUs (AMD EPYC).", "searches for saddles and their ends with a learned potential, and not DFT, 3 runs (137 atoms): 36 to 203 s each on one shared H100.", "turning groups about their bonds, with no energies: 4 s on 4 vCPUs (AMD EPYC).", "r²SCAN+rVV10 relaxation of a molecule in our DFT code, with the learned potential PET-MAD choosing the steps, 4 runs (6 to 20 atoms): 19 to 142 s each on 8 vCPUs (AMD EPYC, AMD EPYC 9755, Intel Xeon).", "r²SCAN+rVV10 single point of a molecule in our DFT code, with a search for lower electronic states, 4 runs (6 to 20 atoms): 15 to 60 s each on 8 vCPUs (AMD EPYC, AMD EPYC 9755, Intel Xeon).", "r²SCAN+rVV10 search for saddles and their ends in our DFT code, with the learned potential PET-MAD choosing the steps, 5 runs (137 atoms): 855 to 39,498 s each on 16 vCPUs (AMD EPYC, Intel Xeon, Intel Xeon 6975P-C).", "rev-vdW-DF2 single point in our DFT code, with a search for lower electronic states, 2 runs (117 to 131 atoms): 144 to 180 s each on 16 vCPUs (Intel Xeon).", "RPBE single point in our DFT code, with a search for lower electronic states, 2 runs (117 to 131 atoms): 78 to 155 s each on 16 vCPUs (Intel Xeon).", "HSE06-D3(BJ) single point in our DFT code, with a search for lower electronic states, 2 runs (117 to 131 atoms): 14 to 15 s each on one H100.", "ωB97M-V single point in our DFT code, with a search for lower electronic states, 2 runs (117 to 131 atoms): 30 to 38 s each on one H100.", "rev-vdW-DF2 single point of a molecule in our DFT code, with a search for lower electronic states, 2 runs (6 to 20 atoms): 17 to 47 s each on 8 vCPUs (AMD EPYC, Intel Xeon).", "RPBE single point of a molecule in our DFT code, with a search for lower electronic states, 2 runs (6 to 20 atoms): 12 to 23 s each on 8 vCPUs (AMD EPYC, Intel Xeon).", "HSE06-D3(BJ) single point of a molecule in our DFT code, with a search for lower electronic states, 2 runs (6 to 20 atoms): 21 to 52 s each on 8 vCPUs (AMD EPYC, AMD EPYC 9755).", "ωB97M-V single point of a molecule in our DFT code, with a search for lower electronic states, 2 runs (6 to 20 atoms): 62 to 182 s each on 8 vCPUs (AMD EPYC, Intel Xeon).", "rev-vdW-DF2 single points on 4 structures in our DFT code, with a search for lower electronic states, 2 runs (137 atoms): 619 to 764 s each on 16 vCPUs (AMD EPYC 9755, Intel Xeon).", "RPBE single points on 4 structures in our DFT code, with a search for lower electronic states, 2 runs (137 atoms): 304 to 374 s each on 16 vCPUs (AMD EPYC 9755, Intel Xeon).", "HSE06-D3(BJ) single points on 4 structures in our DFT code, with a search for lower electronic states, 2 runs (137 atoms): 59 to 68 s each on one H100.", "ωB97M-V single points on 4 structures in our DFT code, with a search for lower electronic states, 2 runs (137 atoms): 153 to 171 s each on one H100.", "r²SCAN+rVV10 force constants by finite differences in our DFT code, 8 runs (117 to 137 atoms): 956 to 4,669 s each on 16 vCPUs (AMD EPYC 9755, Intel Xeon, Intel Xeon Platinum 8488C).", "r²SCAN+rVV10 force constants by finite differences in our DFT code, 2 runs (6 to 20 atoms): 80 to 359 s each on 8 vCPUs (AMD EPYC 9755, Intel Xeon).", "search for paths from the adsorbed complex with the learned potential PET-MAD and D3(BJ) (137 atoms): 3,575 s on 8 vCPUs (AMD EPYC 9755).", "r²SCAN+rVV10 search for a saddle in our DFT code, with the learned potential PET-MAD choosing the steps, 2 runs (137 atoms): 440 to 641 s each on 16 vCPUs (AMD EPYC 9755)."]}